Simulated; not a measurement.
{"property": "how strain changes a hop's barrier", "host": "zinc-blende ZnS", "formula": "ZnS", "defect": "an interstitial B", "symbol": "B_i", "method": "Plane-wave PAW DFT, in a supercell of 256 sites with one k-point away from Γ, Gaussian smearing of 0.01 eV and no symmetry, at 0 K and without vibrations, dispersion or spin–orbit coupling. The starts are the lowest form and the highest saddle of the lowest path for long-range travel that a search with elastic bands had found in r²SCAN, without strain and with an older build. r²SCAN relaxed the atoms to 0.005 eV/Å without strain, and to 0.01 at each strain of the series. The saddle, to twice those forces, came from a minimum-mode search that tested its curvature and order once but not its ends, and was mostly followed by relaxations across that mode and our own Newton steps along it. HSE06 and PBEsol each moved the atoms again, without strain. Each method has its own lattice and elastic constants, and its cutoff's middle is 450 eV in r²SCAN, 390 eV in HSE06 and 390 eV in PBEsol. Each relaxed cell was searched for lower electronic states. A strained one starts from the unstrained structure and magnetic order, so another form may come lower under strain. Dipoles come from the stress less the perfect supercell's, averaged over the defect's own symmetry. Charged formation energies have Kumagai and Oba's correction, with r²SCAN's static permittivity and its slope in the strain. Their dipoles take the band edge's own slope, in place of the program's estimated offset. A barrier is a plain difference of energies.", "known_error": "This kind missed its check against measurements. The main methods missed five measured migration volumes, all small, by 93% of their mean size on average. Only one was in a host with a gap, germanium, where r²SCAN has the right sign but over twice the size. No saddle's anisotropy was checked. A migration volume can depend on the supercell's size, mostly in oxides and Ge. In r²SCAN a larger supercell changed 13 of 77 migration volumes by over 10% and 0.5 Å³, with a median of 19% among those. Ten of them were among the 32 in oxides, and two among the five in Ge.", "definitions": "Strain and stress are positive in tension. The conventional cell's a lies along x and its b in the plane of x and y, and tensors are listed as xx, yy, zz, yz, xz and xy. The elastic dipole is minus the formation energy's slope in the strain, with the atoms' chemical potentials fixed. The relaxation volume is that energy's slope in the pressure, where 1 Å³ is 6.24 meV/GPa. It's the crystal's change of volume at a fixed number of sites. An atom's listed neighbours are only its nearest, and may leave out bonds that are over about a tenth longer. A charged defect's values depend on where its electrons go, and have the Fermi level tied to the valence band's top unless they name the conduction band. Where a strain splits either edge, dipoles and slopes take its mean. The barrier is the saddle's energy over the lowest form's, which needn't lie beside it, and leaves out the defect's formation. The migration dipole is the saddle's less the mean over the lowest form's orientations, and a positive migration volume means that pressure raises the barrier. Under biaxial strain the crystal is a film on the named plane with a free face, and under uniaxial stress a bar along the named direction with free sides, both by linear elasticity. Slopes are for the printed orientation under each equivalent plane or direction. The series takes at each sign the one that lowers the energy most, as if the defect could turn, and does so for the form and the saddle separately, so it gives the easiest copy of this hop, which needn't be enough for long-range travel. The barrier's slopes hold only while a strain splits the lowest form's orientations by less than kT.", "notes": ["Another saddle on the path lay within 0.15 eV of this one, and could become the highest under strain.", "This charge needn't be the stable one at a given Fermi level."], "host_crystal": {"space_group": "F-43m", "a_b_c_Å": {"r²SCAN": [5.39, 5.39, 5.39], "HSE06": [5.425, 5.425, 5.425], "PBEsol": [5.357, 5.357, 5.357]}, "volume_per_atom_Å3": {"r²SCAN": 19.58, "HSE06": 19.96, "PBEsol": 19.21}, "bulk_modulus_GPa": {"r²SCAN": 79, "HSE06": 75, "PBEsol": 79}, "elastic_constants_in_r²SCAN_GPa": {"C11": 107, "C12": 64, "C44": 50}, "band_gap_eV": {"r²SCAN": 2.71, "HSE06": 3.28, "PBEsol": 2.09}, "gap_under_pressure_meV_per_GPa": {"r²SCAN": 58.5, "HSE06": 63.2, "PBEsol": 54.6}}, "lowest_form": {"charge": -1, "net_spin_μB": 0, "structure_in_r²SCAN": {"point_group_within_0.04_Å": "m", "in_words": "One B has 1 S at 1.79 Å and 2 Zn at 1.99 to 2.01 Å, and lies 0.65 Å from a site of S, which in the perfect crystal has 4 neighbours at a mean 2.33 Å. One S lies between the sites, with 1 B at 1.79 Å and 2 Zn at 2.27 Å. The host's other largest moves are Zn by 0.36 Å, Zn by 0.35 Å and Zn by 0.35 Å.", "nearest_atoms_Å": ["B 0.20 0.20 -0.85", "S -0.20 -0.20 0.85", "Zn 1.53 1.53 -1.52", "Zn -1.02 -1.02 -1.87", "Zn 1.72 -1.25 1.45", "Zn -1.25 1.72 1.45"]}, "Bader_charges_and_volumes_in_r²SCAN": "B +0.26 e and 12.6 Å³; S -1.19 e and 23.9 Å³; the perfect host's S -0.97 e and 26.1 Å³; the perfect host's Zn +0.97 e and 13.1 Å³", "elastic_dipole_eV": {"r²SCAN": [7.7, 7.7, 11.0, 0.4, 0.4, 0.5], "HSE06": [7.7, 7.7, 10.9, 0.5, 0.5, 0.3], "PBEsol": [6.9, 6.9, 9.7, 0.5, 0.5, 0.5]}, "relaxation_volume_Å3": {"r²SCAN": 17.9, "HSE06": 18.8, "PBEsol": 15.9}, "relaxation_volume_with_the_Fermi_level_at_the_conduction_band_Å3": {"r²SCAN": 8.5, "HSE06": 8.7, "PBEsol": 7.2}}, "saddle": {"charge": -1, "net_spin_μB": 0, "structure_in_r²SCAN": {"point_group_within_0.04_Å": "1", "in_words": "One B lies between the sites, with 1 S at 1.87 Å and 2 Zn at 1.96 to 2.07 Å. One Zn lies between the sites, with 1 B at 2.07 Å and 3 S at 2.39 to 2.44 Å. One Zn has 1 B at 1.96 Å and 2 S at 2.24 to 2.36 Å, and lies 0.89 Å from a site of Zn, which in the perfect crystal has 4 neighbours at a mean 2.33 Å. A site of Zn, which in the perfect crystal has 4 neighbours at a mean 2.33 Å, is empty, with 4 S at 2.23 to 2.50 Å from its middle. The host's other largest moves are S by 0.49 Å, S by 0.49 Å, S by 0.43 Å and Zn by 0.33 Å.", "nearest_atoms_Å": ["Zn -0.42 0.70 0.55", "Zn 1.02 -1.26 -1.34", "B -0.75 -1.03 -0.53", "S -1.66 -2.52 0.13", "S 1.46 2.86 2.60", "S 1.83 -2.58 -2.96", "S -1.22 2.87 -0.06", "S 1.94 0.44 0.01", "S -1.29 0.22 2.74", "Zn -2.81 -1.04 1.52"]}, "Bader_charges_and_volumes_in_r²SCAN": "B +0.19 e and 10.4 Å³; Zn +0.77 e and 13.5 Å³; Zn +0.64 e and 16.0 Å³", "elastic_dipole_eV": {"r²SCAN": [13.2, 4.1, 7.0, 2.0, -4.0, 2.5], "HSE06": [13.3, 4.3, 7.1, 2.0, -3.6, 2.3], "PBEsol": [11.6, 3.8, 7.2, 1.4, -4.6, 2.7]}, "relaxation_volume_Å3": {"r²SCAN": 16.6, "HSE06": 17.7, "PBEsol": 15.3}, "relaxation_volume_with_the_Fermi_level_at_the_conduction_band_Å3": {"r²SCAN": 7.2, "HSE06": 7.5, "PBEsol": 6.5}}, "hop": {"largest_moves_between_its_ends": "B by (-0.4, -1.1, 1.0) Å, Zn by (0.6, 0.8, 0.9) Å and S by (-0.1, -1.2, 0.5) Å", "barrier_eV": {"r²SCAN": 0.69, "HSE06": 0.69, "PBEsol": 0.61}, "migration_dipole_eV": {"r²SCAN": [4.5, -4.6, -1.7, 2.0, -4.0, 2.5], "HSE06": [4.5, -4.5, -1.6, 2.0, -3.6, 2.3], "PBEsol": [3.8, -4.1, -0.7, 1.4, -4.6, 2.7]}, "migration_volume_Å3": {"r²SCAN": -1.3, "HSE06": -1.1, "PBEsol": -0.6}, "slopes_of_the_barrier": {"meV_per_%_of_biaxial_strain": {"(0 0 1)": {"r²SCAN": -19, "HSE06": -20, "PBEsol": -5}, "(0 1 0)": {"r²SCAN": -83, "HSE06": -82, "PBEsol": -80}, "(1 0 0)": {"r²SCAN": 117, "HSE06": 115, "PBEsol": 93}}, "meV_per_%_of_strain_under_uniaxial_stress": {"[1 1 0]": {"r²SCAN": -35, "HSE06": -33, "PBEsol": -29}, "[1 -1 0]": {"r²SCAN": 15, "HSE06": 12, "PBEsol": 23}, "[1 0 -1]": {"r²SCAN": -81, "HSE06": -76, "PBEsol": -87}, "[0 1 1]": {"r²SCAN": 41, "HSE06": 39, "PBEsol": 34}, "[0 1 -1]": {"r²SCAN": 80, "HSE06": 78, "PBEsol": 61}, "[1 0 1]": {"r²SCAN": -4, "HSE06": -6, "PBEsol": 4}}}, "classical_rates_with_an_assumed_prefactor_of_1e13_per_s": {"at_400_°C": {"log10_of_hops_per_s": {"r²SCAN": 7.8, "HSE06": 7.8, "PBEsol": 8.5}, "factor_at_1_GPa_of_pressure": {"r²SCAN": 1.1, "HSE06": 1.1, "PBEsol": 1.1}, "range_of_the_methods_in_decades": 0.7}}}, "agreement_of_the_methods": "Each of the defect's volumes and slopes has 3 methods. Of the 13 that aren't close to zero, they agree on every sign, and their range is a median 17% of the largest size.", "series_in_r²SCAN": {"hydrostatic_pressure": {"volume_change_%": [-1.5, 0.0, 1.5], "pressure_GPa": [1.22, 0.0, -1.14], "lowest_form": {"mean_distance_from_B_to_its_1_nearest_S_Å": [1.79, 1.793, 1.796]}, "saddle": {"mean_distance_from_B_to_its_1_nearest_S_Å": [1.862, 1.874, 1.884]}, "barrier_eV": [0.678, 0.689, 0.697]}, "biaxial_strain_on_(0 0 1)_unless_another_is_named": {"strain_%": [-2.0, -1.0, 0.0, 1.0, 2.0], "stress_GPa": [-2.03, -0.98, 0.0, 0.92, 1.78], "volume_change_per_unit_strain": 0.8, "lowest_form": {"plane": ["(0 0 1)", "(0 0 1)", null, "(0 1 0)", "(0 1 0)"], "mean_distance_from_B_to_its_1_nearest_S_Å": [1.787, 1.79, 1.793, 1.793, 1.793]}, "saddle": {"plane": ["(1 0 0)", "(1 0 0)", null, "(0 1 0)", "(0 1 0)"], "mean_distance_from_B_to_its_1_nearest_S_Å": [1.837, 1.856, 1.874, 1.875, 1.877]}, "barrier_eV": [0.577, 0.626, 0.689, 0.637, 0.597]}, "uniaxial_stress_along_[1 1 0]_unless_another_is_named": {"strain_%": [-1.0, 0.0, 1.0], "stress_GPa": [-0.99, 0.0, 0.96], "volume_change_per_unit_strain": 0.41, "lowest_form": {"direction": ["[1 -1 0]", null, "[0 1 1]"], "mean_distance_from_B_to_its_1_nearest_S_Å": [1.791, 1.793, 1.792]}, "saddle": {"direction": ["[0 1 -1]", null, "[1 0 -1]"], "mean_distance_from_B_to_its_1_nearest_S_Å": [1.859, 1.874, 1.877]}, "barrier_eV": [0.643, 0.689, 0.632]}}, "run_times": ["r²SCAN relaxation and search for lower states of the perfect supercell, in the DFT code (256 atoms): 191 s on 32 vCPUs (AMD EPYC).", "r²SCAN relaxation and search for lower states, in the DFT code (257 atoms): 403 s on 32 vCPUs (AMD EPYC 9755).", "r²SCAN relaxations and searches for lower states under strain of the perfect supercell, in the DFT code, 8 runs (256 atoms): 303 to 923 s each on 32 vCPUs (AMD EPYC, Intel Xeon).", "r²SCAN relaxations and searches for lower states under strain, in the DFT code (257 atoms): 3,125 s on 32 vCPUs (AMD EPYC 9755).", "r²SCAN saddle search and search for lower states, in the DFT code (257 atoms): 1,415 s on 32 vCPUs (AMD EPYC 9755).", "r²SCAN saddle searches and searches for lower states under strain, in the DFT code (257 atoms): 3,986 s on 32 vCPUs (AMD EPYC 9755).", "HSE06 relaxation and search for lower states of the perfect supercell, in the DFT code (256 atoms): 50 s on one H200.", "HSE06 relaxation and search for lower states, in the DFT code (257 atoms): 61 s on one H100.", "HSE06 saddle search and search for lower states, in the DFT code (257 atoms): 61 s on one H100.", "PBEsol relaxation and search for lower states of the perfect supercell, in the DFT code (256 atoms): 278 s on 16 vCPUs (Intel Xeon).", "PBEsol relaxation and search for lower states, in the DFT code (257 atoms): 303 s on 16 vCPUs (Intel Xeon 6975P-C).", "PBEsol saddle search and search for lower states, in the DFT code (257 atoms): 557 s on 16 vCPUs (Intel Xeon 6975P-C)."]}